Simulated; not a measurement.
{"formula": "K4HgP2", "space_group": "R-3m", "property": "band gap", "method": {"name": "HSE06, without phonons or spin–orbit coupling, but for the values that name the coupling", "program": "dft", "known_error": "In our tests on 150 semiconductors to which it gave 1 to 4 eV, HSE06 missed the measured gap by 0.3 eV on average, and was up to about 1 eV too narrow in ionic ones."}, "notes": ["The change that spin–orbit coupling makes to the gap is from HSE06 made self-consistent with it.", "Coordinates of k are in the reciprocal axes of the conventional cell."], "values": {"band_gap_eV": 1.69, "gap_type": "indirect", "valence_top_at": "zone-boundary point k = (0, 0.5, 1)", "conduction_bottom_at": "Γ", "least_direct_gap_eV": 1.77, "least_direct_gap_at": "Γ", "band_gap_with_spin_orbit_eV": 1.7, "least_direct_gap_with_spin_orbit_eV": 1.75}, "structure": {"cell": {"a": 5.606, "c": 26.972}, "sites": [["K", "6c", 0, 0, 0.2072], ["K", "6c", 0, 0, 0.3893], ["Hg", "3a", 0, 0, 0], ["P", "6c", 0, 0, 0.0885]], "relaxed_in": "r²SCAN+rVV10", "starting_structure": "a measured one from the Crystallography Open Database"}, "ground_state": {"method": "r²SCAN+rVV10", "program": "dft", "energy_above_hull_meV_per_atom": 0, "band_gap_eV": 1.28, "band_gap_with_spin_orbit_eV": 1.29, "magnetic_order": "none"}, "run_times": {"this_property": ["HSE06 single point with band energies, 2 runs (7 atoms): 12 s (25 k-points, bands at 1 k-point) and 18 s (64 k-points, bands at 2 k-points) on 16 vCPUs (AMD EPYC).", "HSE06+SOC single point with band energies (7 atoms, 25 k-points, bands at 1 k-point): 53 s on 16 vCPUs (AMD EPYC).", "Together these used 22 vCPU-minutes."]}}